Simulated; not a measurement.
{"formula": "La2ZnTi2O8", "space_group": "P-4m2", "property": "Pockels effect", "method": {"name": "r²SCAN perturbation theory for χ⁽²⁾, the Raman tensors, the Born charges and the vibrations at Γ, in a clamped cell at 0 K and at low optical frequency", "program": "The DFT code, with our own scripts for combining those by Veithen, Gonze and Ghosez's formula", "known_error": "In our tests on ten bulk crystals with gaps over 1.5 eV in r²SCAN, a main entry was typically 16% from the measured one and 0.6 to 1.3 times it, but three or four times off against films of AlN and GaN, and other entries were rougher."}, "notes": ["r is in Voigt's notation, with x, y and z along a, b and c. Symmetry gives the entries that aren't listed, and all change sign in the inverted crystal.", "Each largest value is over all polarisations of the light and directions of the field. The field's sense, which isn't given, is the one that makes r positive, and its parts' signs follow that.", "A field E changes the refractive index n by −n³rE/2.", "r²SCAN can make the gap of an oxide of Zn far too narrow and the electrons' response too large, as in our tests it made ZnO's d₃₃ three times what Zu et al. (arXiv:2304.14532) measured.", "The remaining notes are on the crystal's structure and ground state.", "The gap in r²SCAN is typically 20 to 30% too narrow, by our tests."], "values": {"largest_r_pm_per_V": 0.99, "largest_n3r_pm_per_V": 10.6, "largest_n3r_over_the_permittivity_along_the_field_pm_per_V": 0.67, "of_the_largest_r": {"light_polarised": "along a", "field": "along c", "electrons_part_pm_per_V": 0.12, "ions_part_pm_per_V": 0.87, "clamped_permittivity_along_the_field": 15.8, "vibrations_that_give_most": [{"frequency_cm-1": 220, "part_pm_per_V": 0.79, "kinetic_energy": "35% on O, 26% on Ti, 21% on Zn and 18% on La"}]}, "r_pm_per_V": {"r13": -0.99, "r51": -0.16}, "electrons_parts_pm_per_V": {"r13": -0.12, "r51": -0.12}, "ions_parts_pm_per_V": {"r13": -0.87, "r51": -0.04}, "refractive_indices_for_light_polarised": {"across c": 2.204, "along c": 2.166}}, "structure": {"cell": {"a": 3.69, "c": 12.695}, "sites": [["La", "2g", 0, 0.5, 0.3844], ["Zn", "1a", 0, 0, 0], ["Ti", "2g", 0, 0.5, 0.7942], ["O", "2e", 0, 0, 0.2454], ["O", "2f", 0.5, 0.5, 0.2502], ["O", "2g", 0, 0.5, 0.5741], ["O", "2g", 0, 0.5, 0.9353]], "relaxed_in": "r²SCAN", "starting_structure": "a calculated one from the Materials Project"}, "ground_state": {"method": "r²SCAN", "program": "dft", "energy_above_hull_meV_per_atom": 90, "magnetic_order": "none"}, "notes_on_the_results": {"notes": ["The electrons' response keeps r²SCAN's own gap, which is about 2.7 eV on its k-mesh, though a mesh can miss the band edges. The cell is clamped, as above its acoustic resonances, so the part that a piezoelectric strain adds is left out.", "The product n³r is largest for about the same light and field as r.", "The ratio of n³r to the clamped permittivity along the field is largest for about the same light and field as r."]}, "run_times": {"this_property": ["r²SCAN DFPT Raman tensors and χ⁽²⁾ with their ground state (13 atoms, 72 k-points, further k-points of its own for the field's response): 2.9 min on 16 vCPUs (Intel Xeon).", "r²SCAN DFPT Γ-point phonons, permittivity and Born charges with their ground state (13 atoms, 100 k-points, further k-points of its own for the field's response): 66 s on 16 vCPUs (Intel Xeon).", "Together these used 65 vCPU-minutes."]}}